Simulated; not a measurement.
{"formula": "C14H32Gd2O28", "space_group": "P-1", "property": "Mössbauer parameters", "of": {"nucleus": "155Gd"}, "method": {"name": "r²SCAN+rVV10", "program": "dft", "known_error": "In our tests its isomer shifts missed 17 measured ones by 0.02 mm/s on average, of a range of 0.7."}, "notes": ["The parameters are for atoms at rest. Velocities are for the γ ray of 86.5 keV. The coupling is eQVzz, for the ground level's tabulated quadrupole moment Q of +1270 mb (Stone, IAEA, INDC(NDS)-0833, 2021).", "The isomer shift is against a source in SmPd₃, from the density at the nucleus by a straight line that is fitted to the measured shifts of 17 sites. Thirteen of those sites are in closely related silicides, and none is in an oxide. In our tests on three metals, Vzz was 0.4 to 1.6 times the measured one.", "Spin–orbit coupling is left out, which can move the gradients at and beside Gd. In our tests it moved some heavy elements' by next to nothing, and Bi's in Bi₂Se₃ by over half.", "The gradients are those of the magnetic state, whose order, uneven filling of the orbitals or slight distortion can give a site a gradient or an asymmetry that the structure's symmetry forbids.", "The remaining notes are on the crystal's structure and ground state.", "The gap in r²SCAN+rVV10 is typically 20 to 30% too narrow, by our tests.", "r²SCAN+rVV10 can choose the wrong magnetic order, or give one to a crystal that really has none."], "caution": "The crystal's structure or ground state is in some doubt; see the notes after the results.", "values": {"sites": {"Gd": {"isomer_shift_mm_per_s": 0.58, "quadrupole_coupling_mm_per_s": -3.72, "Vzz_1e21_V_per_m2": -8.44, "asymmetry": 0.39, "Vzz_axis": "at 17° to its shortest bond (to O)"}}}, "structure": {"cell": {"a": 6.078, "b": 8.679, "c": 12.982, "alpha": 100.67, "beta": 101.69, "gamma": 96.91}, "sites": [["Gd", "2i", 0.2511, 0.2226, 0.224], ["H", "2i", 0.0613, 0.7514, 0.426], ["H", "2i", 0.1552, 0.64, 0.9976], ["H", "2i", 0.1173, 0.3554, 0.789], ["H", "2i", 0.1757, 0.1136, 0.6848], ["H", "2i", 0.1807, 0.9272, 0.3149], ["H", "2i", 0.1663, 0.3183, 0.4538], ["H", "2i", 0.2138, 0.5189, 0.0688], ["H", "2i", 0.2522, 0.9831, 0.5191], ["H", "2i", 0.3003, 0.591, 0.5005], ["H", "2i", 0.3697, 0.495, 0.7435], ["H", "2i", 0.2843, 0.4559, 0.8942], ["H", "2i", 0.3501, 0.758, 0.8579], ["H", "2i", 0.366, 0.2231, 0.8741], ["H", "2i", 0.4232, 0.3087, 0.6027], ["H", "2i", 0.46, 0.2082, 0.0306], ["H", "2i", 0.4656, 0.8965, 0.1112], ["C", "2i", 0.0511, 0.9297, 0.0185], ["C", "2i", 0.0795, 0.9527, 0.5302], ["C", "2i", 0.0906, 0.991, 0.6508], ["C", "2i", 0.2324, 0.8842, 0.7073], ["C", "2i", 0.2488, 0.5952, 0.2896], ["C", "2i", 0.3964, 0.5109, 0.4591], ["C", "2i", 0.4653, 0.576, 0.3668], ["O", "2i", -0.0023, 0.7979, 0.9534], ["O", "2i", 0, 0.2134, 0.5105], ["O", "2i", 0.1313, 0.0305, 0.3292], ["O", "2i", 0.1354, 0.7967, 0.7577], ["O", "2i", 0.158, 0.7165, 0.313], ["O", "2i", 0.1686, 0.4847, 0.2085], ["O", "2i", 0.1809, 0.9588, 0.1108], ["O", "2i", 0.2573, 0.5639, 0.0116], ["O", "2i", 0.2607, 0.3607, 0.4086], ["O", "2i", 0.2793, 0.3867, 0.8231], ["O", "2i", 0.3893, 0.1275, 0.9027], ["O", "2i", 0.4267, 0.5399, 0.6862], ["O", "2i", 0.4349, 0.8915, 0.6988], ["O", "2i", 0.4948, 0.2547, 0.1095]], "relaxed_in": "r²SCAN+rVV10", "starting_structure": "a measured one from the Crystallography Open Database"}, "ground_state": {"method": "r²SCAN+rVV10", "program": "dft", "energy_above_hull_meV_per_atom": 91, "magnetic_order": "ferromagnetic", "kind_of_order_is_decided_in_this_method": false}, "notes_on_the_results": {"notes": ["No hyperfine field is given, since in our tests at Eu and Gd its contact part was 3 to 8 times the whole measured field.", "The remaining notes are on the crystal's structure and ground state.", "The magnetic order is undecided, since the lowest states are too close to rank with confidence."]}, "run_times": {"this_property": ["r²SCAN+rVV10 single point with electric field gradients (76 atoms, 72 k-points, spin-polarised): 2.6 min on 16 vCPUs (AMD EPYC)."]}}